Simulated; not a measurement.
{"material": "Fm-3m Pt(100) on P4₂/mnm V₈N(100)", "family": "joints between two conductors", "design": {"substrate": "V8N", "film": "Pt", "fit": 1}, "method": "One abrupt interface between two stoichiometric slabs in vacuum, at 0 K, with the film strained to the substrate. Indices are on the axes of each space group's standard setting. Each crystal was relaxed beforehand in r²SCAN+rVV10 in VASP. The learned potential PET-MAD ranked its faces and endings, and with D3 chose the arrangement, and but for magnetic metals and some other magnets set the film's thinning and inner displacements and each slab's far face, which DFT holds as they are. r²SCAN+rVV10 in our DFT code (PAW, 480 eV, dipole correction) relaxed up to 6 Å on each side of the interface, and the same atoms of each slab alone, for up to three pairs of endings. The values are those of the pair with the highest work of separation less the cost of its two cuts, which is the potential's less what the bare slabs gain in DFT.", "check_against_measurements": {"summary": "The works were compared with published values for 30 pairs. The 6 pairs of solid elements, whose values rest on estimated surface energies, were 0.27 J/m² off (root mean square), but the 24 of a metal on a carbide, nitride or boride, mostly measured as liquid drops and then raised by 28% (the median by which the solid metals' calculated surface energies exceed their liquids' measured surface tensions), were 1.3 J/m² too high on average, and their differences hardly beat predicting none (1.15 against 1.26 J/m²). The work functions of 41 faces, nearly all of elements, were 0.31 eV off, and 0.11 eV too low on average. Works between other compounds, and the distance, are unchecked. About a fifth of the library was added after this comparison: most of its magnets, ordered alloys and semimetals, every crystal of over 24 atoms, and those with Pr, Nd or a noble gas.", "properties": {"work of separation": {"bar": "missed, with an error in a change of 1.18 J/m², against a bar of 0.45 and 1.44 for predicting no change", "least_change_taken_as_resolved": "1.45 J/m²"}, "contact potential": {"bar": "missed, with an error in a change of 0.41 eV, against a bar of 0.30 and 0.82 for predicting no change", "least_change_taken_as_resolved": "0.45 eV"}}}, "warnings": ["Nothing tests how far the two crystals would react in time, or whether this interface could be grown. Other faces, endings or oxygen contents can give very different values."], "substrate": {"formula": "V8N", "space_group": "P4_2/mnm", "lattice_lengths_A": [8.673, 8.673, 2.954], "face": "(100)", "cells_in_the_ending": 1, "outer_planes_before_relaxing": "V₂, V₂ at 0.4 Å, N at 1.4 Å, V₃ at 2.4 Å", "on_the_relaxed_bare_face": "each element's outermost atom lies at a depth of 0.0 Å for V and 1.3 Å for N", "bare_work_function_eV": 4.86}, "film": {"formula": "Pt", "space_group": "Fm-3m", "lattice_lengths_A": [3.935, 3.935, 3.935], "face": "(100)", "cells_in_the_ending": 1, "outer_planes_before_relaxing": "Pt, Pt at 2.0 Å", "note": "The lattice lengths are the unstrained crystal's, and the bare levels the strained film's.", "bare_work_function_eV": 5.84}, "fit": "10 cells of Pt(100) on 3 of V₈N(100), with [021] along [010], in 76.9 Å² and 141 atoms; the film is strained by +0.7% and −1.5% in the plane and +0.7% along its normal", "values": {"work_of_separation_J_per_m2": 6.49, "shortest_distance_across_A": 2.37, "contact_potential_eV": 0.98}, "standard_errors": {"work_of_separation_J_per_m2": 0.05, "contact_potential_eV": 0.45}, "definitions": {"work_of_separation_J_per_m2": "The energy to part the interface into two relaxed slabs, with the film still strained.", "shortest_distance_across_A": "The shortest distance between an atom of the substrate and one of the film.", "contact_potential_eV": "The film's work function less the substrate's, on the bare faces that join.", "standard_errors": "Rough allowances for tied endings, a field in a slab, charge in r²SCAN's bands or a semimetal's gap on the k-mesh. They aren't statistical, and leave out the method's own error."}, "search": ["the learned potential PET-MAD, with D3's dispersion, relaxed 30 placings of 3 pairs of endings, and has a work of separation of 6.51 J/m² for this one", "V₈N ends, before relaxing and in one cell of its face, in V₂, V₂ at 0.4 Å, N at 1.4 Å, V₃ at 2.4 Å"], "other_endings": ["in the same DFT with V₈N ending in V₂, V₂ at 2.0 Å, V₂ at 2.2 Å (the cut goes through a plane of V₄, and leaves it partly filled, with V₂), which ranks 0.33 J/m² behind: contact potential +1.88 eV and work of separation 6.39 J/m², with a bare work function of 3.96 eV for V₈N and Pt–V nearest across (its joined cell's furthest atom, of Pt, moved 2.08 Å; less sure, for a rearranged joined cell and a slab that may have changed form)", "in the same DFT with V₈N ending in V₂, N at 1.0 Å, V₃ at 2.0 Å, V at 2.4 Å (the cut goes through a plane of V₃, and leaves it partly filled, with V₂), which ranks 1.54 J/m² behind: contact potential +1.85 eV and work of separation 5.21 J/m², with a bare work function of 3.99 eV for V₈N and Pt–V nearest across (its joined cell's furthest atom, of Pt, moved 2.03 Å; less sure, for a rearranged joined cell and the start of a reaction or of mixing)", "another pair of endings ties with the first, in this ranking or in the potential's alone, so its values could have come first"], "bonding": "shortest distance across 2.37 Å (Pt–V, the film's atom first); contacts within 1.17 times their covalent radii and 0.7 Å of both atoms' shortest: Pt–V 39.0 per nm² at 2.37–3.05 Å", "structure": {"cell_A": [[0.0, 8.673, 0.0], [-8.861, 0.0, 0.0], [0.0, 0.0, 38.4]], "symbols": "V V V V N V V V V V V V V N V V V V V V V V N V V V V V V V V N V V V V V V V V N V V V V V V V V N V V V V V V V V N V V V V V V V V N V V V V V V V V N V V V V Pt Pt Pt Pt Pt Pt Pt Pt Pt Pt Pt Pt Pt Pt Pt Pt Pt Pt Pt Pt Pt Pt Pt Pt Pt Pt Pt Pt Pt Pt Pt Pt Pt Pt Pt Pt Pt Pt Pt Pt Pt Pt Pt Pt Pt Pt Pt Pt Pt Pt Pt Pt Pt Pt Pt Pt Pt Pt Pt Pt", "substrate_atoms": 81, "positions_from_the_learned_potential_A": [[-5.91, 7.17, 7.65], [-4.43, 5.37, 8.06], [-5.91, 3.3, 8.13], [-4.43, 1.16, 8.29], [-5.91, 8.62, 8.89], [-4.43, 7.68, 9.97], [-5.91, 5.48, 10.07], [-4.43, 3.35, 10.16], [-5.91, 1.3, 10.36], [-4.43, 5.71, 12.02], [-5.91, 7.68, 12.24], [-4.43, 1.1, 12.36], [-5.91, 3.36, 12.37], [-4.43, 4.34, 13.35], [-5.91, 5.32, 14.32], [-4.43, 7.58, 14.34], [-5.91, 1.0, 14.47], [-4.43, 2.98, 14.7], [-5.9, 7.31, 16.3], [-4.36, 5.34, 16.55], [-5.91, 3.23, 16.71], [-4.5, 1.02, 16.71], [-5.96, 8.66, 17.69], [-4.46, 7.66, 18.54], [-5.71, 5.45, 18.58], [-4.4, 3.4, 18.72], [-6.09, 1.27, 19.12], [-2.96, 7.17, 7.65], [-1.48, 5.37, 8.06], [-2.96, 3.3, 8.13], [-1.48, 1.16, 8.29], [-2.96, 8.62, 8.89], [-1.48, 7.68, 9.97], [-2.95, 5.48, 10.07], [-1.48, 3.35, 10.16], [-2.96, 1.3, 10.36], [-1.48, 5.71, 12.02], [-2.95, 7.68, 12.24], [-1.48, 1.1, 12.36], [-2.95, 3.36, 12.37], [-1.48, 4.34, 13.35], [-2.96, 5.32, 14.33], [-1.48, 7.58, 14.34], [-2.95, 1.01, 14.46], [-1.47, 2.98, 14.7], [-2.96, 7.36, 16.31], [-1.43, 5.35, 16.57], [-2.93, 3.25, 16.67], [-1.51, 1.02, 16.69], [-3.01, 0.06, 17.69], [-1.55, 7.67, 18.52], [-2.77, 5.47, 18.67], [-1.41, 3.37, 18.74], [-3.17, 1.43, 19.01], [-0.01, 7.17, 7.65], [-7.39, 5.37, 8.06], [-0.0, 3.3, 8.13], [-7.39, 1.16, 8.29], [-0.0, 8.62, 8.89], [-7.39, 7.68, 9.97], [-8.86, 5.48, 10.07], [-7.39, 3.35, 10.16], [-0.0, 1.3, 10.36], [-7.38, 5.71, 12.02], [-8.86, 7.68, 12.24], [-7.38, 1.1, 12.36], [0.0, 3.36, 12.37], [-7.38, 4.34, 13.35], [-0.0, 5.31, 14.33], [-7.38, 7.57, 14.33], [-8.86, 1.01, 14.46], [-7.38, 2.98, 14.71], [-0.01, 7.32, 16.28], [-7.33, 5.32, 16.58], [-8.82, 3.25, 16.71], [-7.42, 0.99, 16.71], [-0.03, 8.63, 17.67], [-7.43, 7.57, 18.52], [-8.72, 5.48, 18.68], [-7.33, 3.39, 18.92], [-0.13, 1.38, 18.92], [-6.33, 0.98, 30.75], [-8.1, 1.85, 28.83], [-6.33, 0.98, 26.85], [-8.1, 1.85, 24.9], [-6.27, 0.99, 22.97], [-7.99, 1.88, 21.05], [-3.67, 1.85, 30.75], [-5.44, 2.71, 28.83], [-3.67, 1.85, 26.85], [-5.43, 2.73, 24.9], [-3.65, 1.86, 22.87], [-5.48, 2.87, 20.92], [-1.01, 2.72, 30.75], [-2.78, 3.58, 28.83], [-1.01, 2.71, 26.85], [-2.79, 3.59, 24.87], [-1.05, 2.69, 22.93], [-2.89, 3.6, 20.77], [-5.44, 7.05, 30.75], [-7.21, 7.92, 28.83], [-5.44, 7.05, 26.85], [-7.22, 7.91, 24.9], [-5.49, 7.05, 22.87], [-7.2, 8.02, 20.85], [-2.78, 7.92, 30.75], [-4.55, 0.11, 28.83], [-2.78, 7.92, 26.85], [-4.54, 0.11, 24.87], [-2.79, 7.87, 22.82], [-4.51, 0.16, 20.84], [-0.12, 0.11, 30.75], [-1.9, 0.98, 28.83], [-0.12, 0.11, 26.85], [-1.91, 0.96, 24.87], [-0.12, 0.07, 22.94], [-1.73, 0.88, 20.87], [-4.56, 4.45, 30.75], [-6.33, 5.31, 28.83], [-4.55, 4.45, 26.85], [-6.33, 5.33, 24.9], [-4.57, 4.51, 22.9], [-6.67, 5.38, 20.76], [-1.9, 5.32, 30.75], [-3.67, 6.18, 28.83], [-1.9, 5.31, 26.85], [-3.67, 6.2, 24.85], [-1.95, 5.3, 22.82], [-4.0, 6.19, 20.65], [-8.1, 6.18, 30.75], [-1.01, 7.05, 28.83], [-8.1, 6.18, 26.85], [-1.04, 7.03, 24.87], [-8.17, 6.19, 22.91], [-0.98, 6.89, 20.71], [-7.21, 3.58, 30.75], [-0.12, 4.45, 28.83], [-7.21, 3.58, 26.85], [-0.15, 4.45, 24.89], [-7.22, 3.65, 22.96], [-0.26, 4.3, 20.85]], "relaxed_positions_A": [[-5.91, 7.17, 7.65], [-4.43, 5.37, 8.06], [-5.91, 3.3, 8.13], [-4.43, 1.16, 8.29], [-5.91, 8.62, 8.89], [-4.43, 7.68, 9.97], [-5.91, 5.48, 10.07], [-4.43, 3.35, 10.16], [-5.91, 1.3, 10.36], [-4.43, 5.71, 12.02], [-5.91, 7.68, 12.24], [-4.43, 1.1, 12.36], [-5.91, 3.36, 12.37], [-4.43, 4.34, 13.35], [-5.91, 5.31, 14.33], [-4.43, 7.59, 14.33], [-5.91, 1.0, 14.46], [-4.43, 2.99, 14.71], [-5.9, 7.31, 16.29], [-4.37, 5.34, 16.54], [-5.91, 3.24, 16.71], [-4.49, 1.04, 16.71], [-5.94, 8.65, 17.68], [-4.44, 7.67, 18.59], [-5.7, 5.45, 18.61], [-4.43, 3.41, 18.76], [-6.09, 1.26, 19.09], [-2.96, 7.17, 7.65], [-1.48, 5.37, 8.06], [-2.96, 3.3, 8.13], [-1.48, 1.16, 8.29], [-2.96, 8.62, 8.89], [-1.48, 7.68, 9.97], [-2.95, 5.48, 10.07], [-1.48, 3.35, 10.16], [-2.96, 1.3, 10.36], [-1.48, 5.71, 12.02], [-2.95, 7.68, 12.24], [-1.48, 1.1, 12.36], [-2.95, 3.36, 12.37], [-1.48, 4.34, 13.35], [-2.95, 5.31, 14.33], [-1.48, 7.59, 14.33], [-2.96, 1.01, 14.46], [-1.47, 2.98, 14.71], [-2.95, 7.34, 16.31], [-1.44, 5.33, 16.57], [-2.93, 3.26, 16.68], [-1.52, 1.02, 16.68], [-3.0, 0.04, 17.68], [-1.52, 7.69, 18.56], [-2.76, 5.46, 18.7], [-1.42, 3.33, 18.79], [-3.17, 1.42, 19.0], [-0.01, 7.17, 7.65], [-7.39, 5.37, 8.06], [-0.0, 3.3, 8.13], [-7.39, 1.16, 8.29], [-0.0, 8.62, 8.89], [-7.39, 7.68, 9.97], [-8.86, 5.48, 10.07], [-7.39, 3.35, 10.16], [-0.0, 1.3, 10.36], [-7.38, 5.71, 12.02], [-8.86, 7.68, 12.24], [-7.38, 1.1, 12.36], [0.0, 3.36, 12.37], [-7.38, 4.34, 13.35], [-0.0, 5.3, 14.33], [-7.38, 7.58, 14.33], [-8.86, 1.0, 14.46], [-7.38, 2.98, 14.72], [-0.01, 7.29, 16.29], [-7.34, 5.31, 16.57], [-8.83, 3.24, 16.72], [-7.42, 1.0, 16.7], [-0.01, 8.62, 17.66], [-7.39, 7.57, 18.53], [-8.72, 5.46, 18.71], [-7.36, 3.37, 18.91], [-0.12, 1.29, 18.98], [-6.37, 1.0, 30.77], [-8.14, 1.87, 28.85], [-6.37, 1.0, 26.87], [-8.14, 1.87, 24.93], [-6.34, 0.99, 22.99], [-8.05, 1.91, 21.09], [-3.71, 1.87, 30.77], [-5.48, 2.73, 28.85], [-3.71, 1.87, 26.87], [-5.47, 2.74, 24.93], [-3.7, 1.87, 22.93], [-5.51, 2.84, 20.96], [-1.05, 2.74, 30.77], [-2.82, 3.6, 28.85], [-1.05, 2.73, 26.87], [-2.83, 3.61, 24.91], [-1.08, 2.71, 22.97], [-2.93, 3.62, 20.81], [-5.48, 7.07, 30.77], [-7.25, 7.94, 28.85], [-5.48, 7.07, 26.87], [-7.26, 7.93, 24.94], [-5.53, 7.07, 22.89], [-7.27, 8.02, 20.87], [-2.82, 7.94, 30.77], [-4.6, 0.13, 28.85], [-2.82, 7.94, 26.87], [-4.59, 0.12, 24.9], [-2.83, 7.89, 22.86], [-4.56, 0.18, 20.87], [-0.17, 0.13, 30.77], [-1.94, 1.0, 28.85], [-0.17, 0.13, 26.87], [-1.95, 0.98, 24.91], [-0.17, 0.08, 22.97], [-1.79, 0.92, 20.92], [-4.6, 4.47, 30.77], [-6.37, 5.34, 28.85], [-4.6, 4.47, 26.87], [-6.36, 5.35, 24.93], [-4.61, 4.52, 22.92], [-6.69, 5.36, 20.77], [-1.94, 5.34, 30.77], [-3.71, 6.2, 28.85], [-1.94, 5.34, 26.87], [-3.71, 6.21, 24.89], [-1.98, 5.32, 22.87], [-4.02, 6.22, 20.68], [-8.14, 6.21, 30.77], [-1.05, 7.07, 28.85], [-8.14, 6.2, 26.87], [-1.08, 7.05, 24.91], [-8.19, 6.22, 22.93], [-1.07, 6.93, 20.76], [-7.26, 3.6, 30.77], [-0.16, 4.47, 28.85], [-7.25, 3.6, 26.87], [-0.18, 4.48, 24.92], [-7.25, 3.67, 22.98], [-0.33, 4.35, 20.88]], "largest_force_eV_per_A": 0.056}, "run_times": ["structure search with the learned potential PET-MAD and D3 (141 atoms): 375 s on 16 vCPUs (AMD EPYC).", "r²SCAN+rVV10 relaxation of a slab in our DFT code, 7 runs (60 to 141 atoms): 68 to 1,042 s each on 16 vCPUs (AMD EPYC, Intel Xeon).", "r²SCAN+rVV10 single point of a slab in our DFT code, 7 runs (60 to 141 atoms): 88 to 597 s each on 16 vCPUs (AMD EPYC, Intel Xeon)."]}